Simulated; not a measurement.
{"step": "SiH2CH2CHCH2* → CH2CHCH2* + SiH2*", "face": "NiSi(010)", "about": "Part of a network of reactions for the thermal atomic layer deposition of NiSi on itself. The slab was cut from the crystal at rev-vdW-DF2's lattice (a = 5.156, b = 3.364, c = 5.600 Å), and is 6.7 Å thick, with its lowest 40% of atoms held and Ni and Si outermost. In rev-vdW-DF2 its surface energy is 16% above that of the lowest face that was tried, (111), at chemical potentials midway between those of the film's equilibria with its two neighbouring solids. In rev-vdW-DF2's tests of this slab with Cl, CO and an adatom, a finer k-mesh than the energies' moved an energy of adsorption by up to 0.01 eV (0.9%), a wider cell (where the site was the same) by 0.05 eV (3.9%), and more held layers by 0.03 eV (2.3%), where the percentages are of those energies' mean size. Large adsorbates in the wide cell also shift the top atoms sideways, by up to 0.5 Å, which those tests don't cover. ", "method": "Plane-wave PAW DFT in our DFT code. rev-vdW-DF2 made the structures and vibrations, from starts that learned potentials proposed, and r²SCAN+rVV10, optB88-vdW and RPBE are single points on those structures. optB88-vdW is close kin to rev-vdW-DF2, so their agreement shows little, and RPBE has no dispersion, so it binds large fragments too weakly. A star marks what is adsorbed. Each fragment is alone in its cell on a clean face, where a film that grows is crowded and rough. Energies are electronic, with no zero-point energy unless they say so. The slab is Ni40Si40, with its lowest 32 atoms held, in a cell of 1.16 nm² by 22.5 Å, with a dipole correction. Its k-mesh is 2×2 shifted for structures and 3×3 shifted for energies, which are extrapolated from a Gaussian smearing of 0.2 eV. Each energy had a search for lower electronic states. rev-vdW-DF2's also tested for a magnet, and the other methods have spin only where it found one. Wavenumbers are with the slab held still, so by the reduced mass the stretch of a bond to one of its atoms is too low, by up to about half where that atom is much the lighter. Reactants and products are each at their lowest found, and apart, from runs that aren't among those timed here. Atoms count as bonded within 1.22 times the sum of their covalent radii plus 0.1 Å, and hollows of different stacking aren't told apart.", "search": "The learned potential PET-MAD began 18 scans and 40 guesses with the bonds half made, and refined the lowest, which it also tried at 24 other places. Another learned potential climbed from 32 copies of the lowest tops. DFT tried 1 of the lowest paths, and a lower one may exist. Moves between sites and conformers are taken to be faster than the step. One calculator jumped between all these structures, which is the likely cause of any warning on its trajectory's energy.", "known_errors": ["Against 15 barriers of small molecules on Ru, Rh, Ir and NiAl, derived from measurements (three are those of functionals that match molecular beams, one of them RPBE), the mean absolute error was 0.41 eV (46% of the mean size) in rev-vdW-DF2, 0.50 (55%) in r²SCAN+rVV10, 0.35 (39%) in optB88-vdW and 0.16 (18%) in RPBE. On average rev-vdW-DF2 put the 7 from the gas 0.56 eV (77%) too low, the 5 splittings on the surface 0.29 eV (31%) too low and the 3 recombinations 0.28 eV (22%) too high. In rev-vdW-DF2, 29 differences between them of over 0.2 eV (0.87 on average) were 58% off, and 86% had the right sign. So rev-vdW-DF2 missed our pass mark (0.2 eV and 25%, with differences under 50% off and 85% right in sign). RPBE met it. Trends between faces are barely tested. No measured case had a halogen, a precursor or a large ligand, or was on Mo or a silicide.", "A random 162 steps were searched again on PET-MAD alone, about three times as hard and from another seed. In rev-vdW-DF2 its top was over 0.1 eV lower (about 14% of a typical barrier) in 24, and that much higher in 11. Only 10 of the lower ones were converged saddles that lead to the products, and those were at most 0.5 eV lower.", "As a test of the program alone, VASP made r²SCAN+rVV10 single points on the same structures for 1099 steps of smaller fragments without spin. Its barriers differed from our DFT code's by a mean 0.004 eV (0.6% of their mean size), and by at most 0.03."], "outcome": "The top is a saddle that was converged on DFT's forces, with a negative curvature along its mode. DFT relaxations from its two sides gave the structures before and after it. Those could stop at 0.05 eV/Å, so either may be a shelf and no true minimum.", "top_above_the_reactants_eV": {"rev-vdW-DF2": 0.93, "r²SCAN+rVV10": 1.0, "optB88-vdW": 0.99, "RPBE": 0.87, "range": "0.13 eV, 14% of their mean size (0.07 eV without RPBE)"}, "reaction_energy_eV": {"rev-vdW-DF2": -0.01, "r²SCAN+rVV10": -0.21, "optB88-vdW": 0.01, "RPBE": -0.02, "range": "0.22 eV, of values near zero (0.22 eV without RPBE)", "signs": "too near zero to tell"}, "rates": {"about": "By transition-state theory, at kT/h over the highest in free energy of the top and the two sides, with no tunnelling, diffusion or count of equivalent paths. Where two fragments meet, a constant is per site, and is to be multiplied by both coverages. The adsorbate's atoms vibrate harmonically on a rigid slab, with imaginary modes and those under 50 cm⁻¹ raised to that, which understates the entropy of what is loosely bound.", "°C": [200, 300, 400], "forward": {"rev-vdW-DF2_zero_point_change_to_the_top_eV": -0.06, "rev-vdW-DF2_prefactor_over_the_top_at_300_°C_per_s": "8.3e+12", "log10_rate_constant_per_s": {"rev-vdW-DF2": [3.6, 5.3, 6.5], "r²SCAN+rVV10": [2.8, 4.6, 5.9], "optB88-vdW": [2.9, 4.7, 6.0], "RPBE": [4.2, 5.8, 6.9], "range": [1.4, 1.2, 1.0], "range_without_RPBE": [0.8, 0.7, 0.6]}}, "backward": {"rev-vdW-DF2_zero_point_change_to_the_top_eV": 0.0, "rev-vdW-DF2_prefactor_over_the_top_at_300_°C_per_s": "7.6e+12", "log10_rate_constant_per_s": {"rev-vdW-DF2": [2.8, 4.6, 5.9], "r²SCAN+rVV10": [-0.1, 2.2, 3.8], "optB88-vdW": [2.4, 4.3, 5.6], "RPBE": [3.4, 5.1, 6.2], "range": [3.5, 2.9, 2.4], "range_without_RPBE": [2.9, 2.4, 2.1]}}}, "in_rev-vdW-DF2": {"apart": {"SiH2CH2CHCH2*": "C to 1 Si (×2); Si to 2 Ni and 1 Si; H to 1 Ni", "CH2CHCH2*": "C to 1 Si (×3)", "SiH2*": "Si to 1 Ni and 2 Si; H to 1 Ni"}, "along_the_path": {"before": {"eV_against_the_top_on_the_structures_mesh": -0.85, "parting_C6–Si9_Å": 1.92, "bonded": "C to 1 Si (×2); Si to 2 Ni and 1 Si; H to 1 Ni"}, "top": {"eV_against_the_top_on_the_structures_mesh": 0.0, "parting_C6–Si9_Å": 2.26, "bonded": "C to 1 Si (×2); C to 1 Ni; Si to 2 Ni and 2 Si; H to 1 Ni"}, "after": {"eV_against_the_top_on_the_structures_mesh": -0.28, "parting_C6–Si9_Å": 3.01, "bonded": "C to 1 Si (×2); C to 1 Ni; Si to 2 Ni and 2 Si; H to 1 Ni"}}, "at_the_top": {"bonds_to_the_slab_Å": {"C1–Si(s)": [1.95], "C4–Si(s)": [1.94], "C6–Ni(s)": [2.16], "Si9–Ni(s)": [2.24, 2.33], "Si9–Si(s)": [2.67, 2.78], "H11–Ni(s)": [1.64]}, "own_bonds_Å": {"C1–C4": 1.54, "C4–C6": 1.54, "C6–Si9": 2.26, "Si9–H10": 1.49, "Si9–H11": 1.67}, "bader_charge_e": -1.13, "bader_charges_e": {"C1": -0.62, "C4": -0.56, "C6": -0.41, "Si9": 1.48}, "work_function_eV": {"clean": 5.01, "with_it": 4.47}, "d_band_centre_of_the_bonded_atoms_when_clean_eV": -1.77, "largest_move_of_a_slab_atom_Å": 0.36, "wavenumbers_cm-1": "167i 138 180 210 245 316 342 419 480 496 534 582 605 672 718 875 967 1014 1041 1045 1131 1159 1183 1243 1363 1373 1451 2113 2910 2925 2939 2955 2975", "structure_Å": "C1 0.00 0.00 1.79; H2 -0.89 -0.60 2.03; H3 0.07 0.78 2.57; C4 1.25 -0.90 1.82; H5 1.12 -1.71 2.55; C6 2.54 -0.10 2.08; H7 2.90 -0.25 3.11; H8 2.36 0.99 2.00; Si9 4.56 -0.96 1.56; H10 5.13 -0.81 2.93; H11 3.94 -2.50 1.68; Si(s) -0.54 0.83 0.12; Si(s) 1.61 -1.58 0.04; Ni(s) 3.27 0.08 0.05; Si(s) 6.85 -1.52 0.09; Si(s) 5.45 1.01 -0.02; Ni(s) 3.78 -2.55 0.05"}}, "run_times": ["a search for a fragment's poses with the learned potential PET-MAD (91 atoms): 451 s on 16 vCPUs (AMD EPYC).", "a search for a step's saddles with the learned potential PET-MAD (91 atoms): 931 s on 16 vCPUs (AMD EPYC).", "rev-vdW-DF2 search for a saddle and its ends in our DFT code, with the learned potential PET-MAD choosing the steps (91 atoms): 820 s on 16 vCPUs (Intel Xeon).", "rev-vdW-DF2 relaxation of a slab in our DFT code (80 atoms): 40 s on 16 vCPUs (Intel Xeon).", "rev-vdW-DF2 single point on a slab in our DFT code, with a search for lower electronic states, 3 runs (80 to 91 atoms): 25 to 358 s each on 16 vCPUs (AMD EPYC, Intel Xeon).", "r²SCAN+rVV10 single point on a slab in our DFT code, with a search for lower electronic states, 2 runs (80 to 91 atoms): 190 to 243 s each on 16 vCPUs (AMD EPYC, Intel Xeon).", "optB88-vdW single point on a slab in our DFT code, with a search for lower electronic states, 2 runs (80 to 91 atoms): 48 to 64 s each on 16 vCPUs (AMD EPYC, Intel Xeon).", "RPBE single point on a slab in our DFT code, with a search for lower electronic states, 2 runs (80 to 91 atoms): 28 to 79 s each on 16 vCPUs (AMD EPYC, Intel Xeon).", "searches for saddles and their ends with a learned potential, and not DFT (91 atoms): 17 s on one shared H100.", "rev-vdW-DF2 force constants of an adsorbate by finite differences in our DFT code, 2 runs (91 atoms): 550 to 669 s each on 16 vCPUs (AMD EPYC)."]}